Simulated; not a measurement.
{"material": "amorphous SiO₂/largely crystalline HfO₂ with an oxide layer of 75% Ba and 25% Eu", "family": "dipole layers between amorphous silica and largely crystalline hafnia", "design": {"dopant": "Eu", "codopant": "Ba", "share": 75}, "added_cations_1e14_per_cm2": {"Ba": 5.44, "Eu": 1.81}, "method": "Learned potentials made this structure. NEP89 quenched the two films, and PET-MAD relaxed them, and then, with every mass set to 25 u, melted the middle of the stack at 5000 K, held it at 3200 K for 4.5 ps, cooled it to 1400 K in 9 ps and then to 100 K, and relaxed it. r²SCAN in VASP at 420 eV (PAW, Γ point, dipole correction) then relaxed it for up to 12 steps, towards 0.12 eV/Å. Atoms tagged 0 stayed where the potentials put them, and those tagged 2 moved as one body. A threshold shift is the vacuum step of a blank, which is the same stack with a layer of HfO₂, less this stack's. The learned potential is poor for open 4f shells, so it melted Y in place of Eu, and only the DFT relaxation tells the two apart. There Eu is trivalent, with its 4f electrons held in the core, so their levels are left out of the gap. Our DFT code has no PAW file of Eu, Gd or Yb with 4f in the core, so VASP calculated these cells. The undoped ones are our DFT code's.", "check_against_measurements": "This method missed its check: for six elements, differences between mean shifts were 0.32 V off, where 0.25 was allowed and predicting no change gives 0.44. That supports a large change's direction, and not its size. The other quantities are unchecked. No measured shift was compared for Ba. No measured shift was compared for Eu.", "limits": "There is no silicon channel, gate metal or fixed charge, and the layer was put at the interface by hand. The potentials have no explicit long-range electrostatics. PET-MAD's energies favour large dipoles more than r²SCAN's do, so it probably exaggerates differences between layers. The slab's free faces can set its gap. The melt's height is fixed by an assumed volume for each oxide, which the added thickness mostly repeats.", "note": "This is one small glass. Its step scatters from glass to glass by 0.6 to 1.2 V, depending on the layer, so only the mean of many is a prediction. A state's shares are of its weight inside VASP's PAW spheres, and another division would give other shares.", "zero_of_the_shifts": "The blank only adds HfO₂ to HfO₂, which should shift nothing, yet its vacuum step lies 0.26 ± 0.05 V from that of the stack with no layer, for an unknown cause. So the zero of these shifts is unsure by about that much, and those from the blank were mostly more negative than the measured ones.", "threshold_shift_of_all_cells_V": {"mean": -1.198, "standard_error": 0.086, "cells": 127, "mean_from_the_stack_with_no_layer": -0.934}, "r2SCAN": {"vacuum_step_hafnia_less_silica_eV": -0.244, "slab_gap_eV": 3.838, "highest_filled_state_shares": {"O": 0.9, "Si": 0.0, "Hf": 0.08, "Ba": 0.01, "Eu": 0.0}, "lowest_empty_state_shares": {"O": 0.55, "Si": 0.39, "Hf": 0.01, "Ba": 0.02, "Eu": 0.02}, "threshold_shift_V": -0.732, "largest_force_left_eV_per_angstrom": 0.212, "dopants": {"Ba": {"effective_coordination_number": 5.1, "oxygen_bond_angstrom": 2.708, "share_of_its_oxygens_on_Si": 0.43, "share_of_its_oxygens_on_Hf": 0.7}, "Eu": {"effective_coordination_number": 5.16, "oxygen_bond_angstrom": 2.303, "share_of_its_oxygens_on_Si": 0.55, "share_of_its_oxygens_on_Hf": 0.55}}, "Si_O_Si_bridges": 43, "oxygens_on_one_Si": 10, "O_O_bonds": 0}, "structure_from_the_learned_potentials": {"cell_angstrom": [10.5, 10.5, 30.0], "elements": "O O O O O O Si O Si Si Si O O O O O Si Si Si O O O O O O Si Si Si O O O Si O O O O Si O O O O Si O O O O Si Si O O Si Si O O Si O O O O O Si Si Si Si O O O Si O O O Si O O Hf O O Hf O Hf O O O Hf O Hf O O O O Hf O Hf Hf Hf Hf O O O O O O Hf O O O Hf O Hf O O O O Hf O O Hf Hf O O O Hf O O Hf O Hf O O O Hf Hf O O O Hf Hf O O O O Hf O O O O O Ba Ba Ba O Ba Ba O Ba O Eu O O O Eu", "tags": "10111001101101000101001001100010000101111001000010001111001111100101010121112212222122111221211121121122211112112222121221122112211122122111222111111111111111111", "positions_angstrom": [[7.867, 2.665, 9.897], [5.072, 6.774, 6.599], [6.229, 5.178, 9.278], [8.131, 4.385, 11.908], [1.143, 8.432, 12.031], [7.881, 7.636, 6.262], [1.552, 8.604, 6.604], [7.787, 6.764, 10.689], [4.625, 5.383, 9.689], [4.148, 9.952, 6.437], [8.037, 0.165, 11.803], [4.963, 6.915, 10.247], [2.979, 3.093, 6.506], [1.502, 0.564, 12.126], [3.766, 5.393, 8.329], [9.77, 1.144, 8.694], [4.413, 2.364, 6.738], [0.579, 7.475, 15.998], [8.202, 1.289, 9.097], [4.012, 4.392, 10.796], [1.189, 4.68, 8.088], [5.832, 3.13, 6.43], [3.853, 10.187, 12.861], [2.469, 7.542, 7.469], [9.342, 5.638, 5.541], [0.996, 6.832, 11.645], [3.137, 0.8, 11.973], [9.357, 4.074, 5.987], [6.7, 7.83, 8.453], [0.802, 9.751, 7.468], [1.113, 6.562, 10.04], [0.252, 5.694, 8.949], [4.373, 0.968, 5.889], [9.897, 6.681, 7.948], [2.63, 5.498, 6.006], [0.326, 8.48, 17.283], [3.447, 0.871, 8.891], [8.198, 1.73, 12.269], [0.55, 9.83, 10.011], [5.93, 2.92, 11.712], [9.95, 6.317, 12.049], [7.42, 2.819, 6.71], [1.883, 1.278, 8.708], [5.283, 7.206, 13.133], [0.444, 3.66, 5.899], [4.423, 2.023, 8.326], [1.805, 4.212, 6.631], [0.62, 0.262, 8.707], [6.888, 9.936, 12.611], [3.784, 10.035, 8.029], [9.432, 7.019, 6.408], [6.34, 7.835, 6.876], [3.403, 2.366, 12.416], [9.648, 4.919, 9.85], [6.508, 6.774, 9.668], [2.083, 6.202, 12.599], [8.34, 2.939, 5.301], [7.462, 1.465, 7.643], [3.942, 6.322, 15.106], [3.671, 0.636, 10.458], [4.499, 3.541, 12.104], [8.851, 5.572, 11.08], [5.162, 5.936, 14.111], [3.541, 6.37, 7.054], [8.438, 3.956, 7.385], [7.815, 0.111, 10.159], [2.795, 9.296, 5.732], [7.511, 2.947, 11.444], [5.598, 9.187, 6.312], [9.498, 9.968, 12.152], [0.24, 7.899, 5.865], [0.525, 9.874, 11.607], [7.742, 3.077, 22.68], [3.455, 3.026, 18.953], [2.544, 6.705, 20.455], [6.613, 8.295, 20.379], [7.742, 10.078, 22.681], [3.903, 1.324, 23.178], [4.094, 9.354, 15.304], [1.238, 6.573, 24.273], [7.786, 1.326, 24.638], [10.27, 6.575, 22.879], [10.269, 3.074, 22.881], [7.699, 3.292, 20.533], [2.533, 4.823, 24.649], [1.238, 3.073, 24.273], [8.638, 6.863, 18.792], [8.515, 2.866, 18.782], [8.722, 1.413, 20.989], [7.785, 4.825, 24.636], [6.493, 3.072, 24.267], [3.696, 8.326, 21.087], [9.156, 4.824, 23.165], [2.319, 2.841, 20.58], [4.825, 4.576, 19.247], [7.812, 9.906, 20.51], [0.092, 1.323, 24.694], [1.001, 6.209, 19.224], [9.314, 9.983, 19.156], [5.346, 1.322, 24.699], [5.63, 1.684, 14.615], [4.577, 4.45, 13.446], [1.239, 10.072, 24.274], [0.091, 4.824, 24.695], [2.492, 6.576, 22.692], [6.509, 5.161, 20.142], [1.406, 4.572, 17.654], [8.874, 4.858, 21.095], [4.888, 1.257, 19.042], [10.268, 10.073, 22.882], [3.472, 10.248, 18.773], [3.721, 1.288, 21.029], [5.016, 10.073, 22.886], [6.492, 6.572, 24.267], [2.533, 1.326, 24.65], [5.345, 8.322, 24.698], [5.544, 10.31, 14.244], [9.156, 1.324, 23.166], [1.211, 1.054, 20.398], [2.491, 3.078, 22.69], [7.743, 6.577, 22.68], [7.715, 6.683, 20.57], [3.817, 6.338, 18.98], [2.533, 8.325, 24.647], [3.905, 8.323, 23.176], [9.124, 8.238, 21.058], [10.242, 8.019, 19.121], [5.345, 4.823, 24.698], [7.785, 8.324, 24.635], [10.407, 4.103, 16.637], [2.601, 9.997, 20.559], [10.112, 1.624, 19.172], [0.091, 8.322, 24.695], [5.016, 3.073, 22.886], [6.862, 9.403, 15.43], [6.493, 10.072, 24.268], [9.156, 8.323, 23.165], [3.339, 4.758, 20.998], [5.823, 2.8, 20.026], [6.576, 0.228, 19.179], [5.017, 6.572, 22.884], [3.903, 4.823, 23.177], [2.491, 10.079, 22.691], [0.815, 3.374, 19.356], [10.432, 1.166, 17.362], [5.532, 4.654, 17.438], [1.311, 8.5, 20.292], [7.808, 0.761, 16.844], [1.228, 4.533, 14.385], [7.963, 7.696, 13.771], [6.538, 5.548, 14.848], [8.176, 5.125, 16.945], [5.002, 7.818, 17.131], [1.372, 8.423, 14.938], [2.02, 0.117, 16.492], [5.201, 1.696, 17.209], [4.738, 3.345, 15.882], [2.621, 3.585, 16.312], [1.545, 6.254, 16.492], [9.725, 6.827, 15.401], [3.16, 8.037, 13.738]]}, "structure_after_r2SCAN": {"cell_angstrom": [10.5, 10.5, 30.0], "elements": "O O O O O O Si O Si Si Si O O O O O Si Si Si O O O O O O Si Si Si O O O Si O O O O Si O O O O Si O O O O Si Si O O Si Si O O Si O O O O O Si Si Si Si O O O Si O O O Si O O Hf O O Hf O Hf O O O Hf O Hf O O O O Hf O Hf Hf Hf Hf O O O O O O Hf O O O Hf O Hf O O O O Hf O O Hf Hf O O O Hf O O Hf O Hf O O O Hf Hf O O O Hf Hf O O O O Hf O O O O O Ba Ba Ba O Ba Ba O Ba O Eu O O O Eu", "tags": "10111001101101000101001001100010000101111001000010001111001111100101010121112212222122111221211121121122211112112222121221122112211122122111222111111111111111111", "positions_angstrom": [[7.884, 2.669, 9.885], [5.072, 6.774, 6.599], [6.24, 5.178, 9.211], [8.088, 4.377, 11.89], [1.166, 8.35, 12.046], [7.881, 7.636, 6.262], [1.552, 8.604, 6.604], [7.788, 6.751, 10.666], [4.646, 5.342, 9.678], [4.148, 9.952, 6.437], [8.095, 0.116, 11.824], [4.97, 6.872, 10.261], [2.979, 3.093, 6.506], [1.6, 0.442, 12.156], [3.766, 5.393, 8.329], [9.77, 1.144, 8.694], [4.413, 2.364, 6.738], [0.666, 7.241, 16.278], [8.202, 1.289, 9.097], [4.084, 4.296, 10.754], [1.189, 4.68, 8.088], [5.832, 3.13, 6.43], [3.985, 10.11, 12.876], [2.469, 7.542, 7.469], [9.342, 5.638, 5.541], [0.996, 6.746, 11.67], [3.23, 0.697, 11.992], [9.357, 4.074, 5.987], [6.7, 7.83, 8.453], [0.802, 9.751, 7.468], [1.117, 6.533, 10.048], [0.252, 5.694, 8.949], [4.373, 0.968, 5.889], [9.897, 6.681, 7.948], [2.63, 5.498, 6.006], [0.301, 8.21, 17.551], [3.447, 0.871, 8.891], [8.286, 1.701, 12.244], [0.595, 9.819, 10.006], [5.961, 2.776, 11.692], [9.93, 6.296, 12.045], [7.42, 2.819, 6.71], [1.883, 1.278, 8.708], [5.386, 7.054, 13.301], [0.444, 3.66, 5.899], [4.423, 2.023, 8.326], [1.805, 4.212, 6.631], [0.62, 0.262, 8.707], [6.984, 9.867, 12.665], [3.784, 10.035, 8.029], [9.432, 7.019, 6.408], [6.34, 7.835, 6.876], [3.461, 2.269, 12.401], [9.64, 4.914, 9.836], [6.509, 6.762, 9.661], [2.06, 6.064, 12.606], [8.34, 2.939, 5.301], [7.462, 1.465, 7.643], [3.804, 6.07, 15.063], [3.696, 0.573, 10.442], [4.544, 3.442, 12.077], [8.838, 5.556, 11.075], [5.148, 5.738, 14.199], [3.541, 6.37, 7.054], [8.438, 3.956, 7.385], [7.842, 0.104, 10.171], [2.795, 9.296, 5.732], [7.541, 2.901, 11.446], [5.598, 9.187, 6.312], [9.568, 9.936, 12.15], [0.24, 7.899, 5.865], [0.583, 9.803, 11.607], [7.691, 2.74, 22.95], [3.431, 2.736, 19.24], [2.475, 6.395, 20.757], [6.623, 7.953, 20.658], [7.69, 9.741, 22.95], [3.852, 0.986, 23.447], [4.179, 9.205, 15.361], [1.187, 6.236, 24.542], [7.734, 0.988, 24.907], [10.219, 6.238, 23.148], [10.218, 2.737, 23.15], [7.667, 2.964, 20.821], [2.481, 4.486, 24.918], [1.187, 2.736, 24.543], [8.639, 6.535, 19.06], [8.495, 2.546, 19.07], [8.703, 1.09, 21.268], [7.734, 4.488, 24.905], [6.441, 2.735, 24.537], [3.636, 7.997, 21.357], [9.104, 4.487, 23.435], [2.292, 2.519, 20.861], [4.802, 4.273, 19.584], [7.764, 9.572, 20.799], [0.041, 0.986, 24.963], [0.953, 5.91, 19.516], [9.238, 9.664, 19.417], [5.294, 0.985, 24.968], [5.752, 1.481, 14.828], [4.66, 4.333, 13.403], [1.187, 9.735, 24.543], [0.04, 4.487, 24.964], [2.44, 6.239, 22.961], [6.473, 4.846, 20.487], [1.462, 4.322, 17.982], [8.854, 4.513, 21.366], [4.848, 0.971, 19.324], [10.217, 9.736, 23.152], [3.426, 9.98, 19.043], [3.692, 0.97, 21.297], [4.965, 9.736, 23.155], [6.441, 6.235, 24.536], [2.482, 0.989, 24.919], [5.294, 7.985, 24.968], [5.649, 10.15, 14.34], [9.104, 0.986, 23.435], [1.188, 0.741, 20.677], [2.439, 2.74, 22.96], [7.692, 6.24, 22.95], [7.721, 6.345, 20.849], [3.702, 5.973, 19.26], [2.482, 7.988, 24.917], [3.853, 7.986, 23.445], [9.115, 7.909, 21.326], [10.204, 7.739, 19.395], [5.294, 4.486, 24.968], [7.733, 7.987, 24.904], [10.492, 3.928, 16.916], [2.571, 9.684, 20.836], [10.099, 1.32, 19.461], [0.04, 7.985, 24.965], [4.965, 2.736, 23.155], [7.01, 9.249, 15.441], [6.441, 9.735, 24.537], [9.105, 7.986, 23.434], [3.325, 4.432, 21.286], [5.789, 2.506, 20.294], [6.507, -0.063, 19.533], [4.966, 6.235, 23.153], [3.852, 4.486, 23.446], [2.439, 9.742, 22.961], [0.818, 3.049, 19.61], [10.451, 0.856, 17.662], [5.528, 4.466, 17.776], [1.286, 8.206, 20.522], [7.779, 0.385, 17.197], [1.357, 4.545, 14.676], [8.026, 7.504, 13.985], [6.398, 5.311, 15.125], [8.218, 4.845, 17.204], [4.608, 7.272, 17.242], [1.487, 8.181, 15.22], [2.099, -0.051, 16.775], [5.185, 1.437, 17.493], [4.832, 3.147, 16.13], [2.687, 3.404, 16.572], [1.678, 6.071, 16.847], [9.877, 6.549, 15.572], [3.175, 7.952, 13.777]]}, "run_times": ["melt and quench of 2 cells with the learned potential PET-MAD, 64 runs (161 atoms): 1,944 to 5,264 s each on 4 vCPUs (AMD EPYC, Intel Xeon).", "r²SCAN relaxation in VASP, 128 runs (161 atoms): 1,142 to 6,429 s each on 16 vCPUs (AMD EPYC, Intel Xeon).", "HSE06 single point in VASP, 4 runs (161 atoms): 1,401 to 2,580 s each on 16 vCPUs (AMD EPYC)."]}